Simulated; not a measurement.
{"formula": "C15H9N3O2", "space_group": "P-1", "property": "refractive index and optical absorption", "method": {"name": "r²SCAN+rVV10 by independent particles, moved to HSE06's gap, without excitons, local fields, phonons or spin–orbit coupling", "program": "dft", "known_error": "In our tests on three crystals of molecules or rare-gas atoms the refractive index was 6 to 9% too high, partly because their relaxed cells are denser than the measured ones."}, "notes": ["Local fields, which are strong in a molecule or a molecular ion, would lower the index most along its bonds, and can halve the birefringence, though they hardly changed a carbonate's.", "The onsets rest on HSE06's gap, which is too narrow in such crystals, and leave out excitons, which lower a real edge and so take back much of that error, or reverse it. In our two tests, that gap lay 0.3 and 0.4 eV above the measured edge of absorption.", "Coordinates of k are in the reciprocal axes of the conventional cell.", "The remaining notes are on the crystal's structure and ground state.", "In a crystal of molecules, the gap in r²SCAN+rVV10 was typically 35 to 45% narrower than by G₀W₀ in our tests."], "structure": {"cell": {"a": 6.906, "b": 8.405, "c": 10.475, "alpha": 97.11, "beta": 93.8, "gamma": 113.57}, "sites": [["C", "2i", 0.1037, 0.2534, 0.0858], ["C", "2i", 0.1777, 0.4785, 0.2784], ["C", "2i", 0.1762, 0.7114, 0.4456], ["C", "2i", 0.1908, 0.8796, 0.4836], ["C", "2i", 0.2026, 0.658, 0.3187], ["C", "2i", 0.2399, 0.3441, 0.8874], ["C", "2i", 0.2364, 0.998, 0.3952], ["C", "2i", 0.2435, 0.5677, 0.0637], ["C", "2i", 0.2495, 0.7765, 0.2297], ["C", "2i", 0.2731, 0.2932, 0.7616], ["C", "2i", 0.2682, 0.9481, 0.2704], ["C", "2i", 0.2765, 0.5185, 0.9321], ["C", "2i", 0.3387, 0.4171, 0.6802], ["C", "2i", 0.3452, 0.6429, 0.8486], ["C", "2i", 0.3758, 0.5923, 0.7239], ["H", "2i", 0.1059, 0.0893, 0.9284], ["H", "2i", 0.1385, 0.6181, 0.5123], ["H", "2i", 0.162, 0.9163, 0.581], ["H", "2i", 0.243, 0.1569, 0.7295], ["H", "2i", 0.2424, 0.1287, 0.4227], ["H", "2i", 0.3021, 0.0377, 0.2007], ["H", "2i", 0.3609, 0.3789, 0.5816], ["H", "2i", 0.3714, 0.7774, 0.8845], ["H", "2i", 0.4297, 0.6886, 0.6598], ["O", "2i", -0.0044, 0.1353, 0.1416], ["O", "2i", 0.1623, 0.3738, 0.3513], ["N", "2i", 0.1613, 0.2208, 0.9676], ["N", "2i", 0.1768, 0.434, 0.1409], ["N", "2i", 0.2772, 0.7295, 0.1046]], "relaxed_in": "r²SCAN+rVV10", "starting_structure": "a measured one from the Crystallography Open Database"}, "values": {"refractive_index_at_long_wavelengths": 1.96, "electronic_permittivity": 3.86, "refractive_index_at_589_nm": 2.09, "refractive_index_at_589_nm_by_polarisation": {"at 21° from a": 1.57, "at 33° from b": 2.17, "at 38° from c": 2.44}, "birefringence_at_long_wavelengths": 0.688, "birefringence_at_589_nm": 0.876, "abbe_number": 8.7, "onset_of_direct_absorption_at_1_per_μm_eV": 3.38, "onset_above_band_gap_eV": 0.04, "onset_of_direct_absorption_at_10_per_μm_eV": 3.39, "direct_absorption_at_589_nm_per_μm": 0, "efficiency_of_an_ideal_solar_cell_0.5_μm_thick_by_direct_absorption_percent": 1.8}, "ground_state": {"method": "r²SCAN+rVV10", "program": "dft", "energy_above_hull_meV_per_atom": 196, "magnetic_order": "none"}, "notes_on_the_results": {"notes": ["Every transition is moved up by 0.63 eV, which makes the least direct gap 3.38 eV, as in HSE06. The band gap in HSE06 is 3.33 eV, and without phonons nothing is absorbed between the two.", "The transition across r²SCAN+rVV10's least direct gap, at the zone-boundary point k = (0.5, 0, 0), is allowed: its Kane energy 2|p|²/m is 1.80 eV, as a mean over polarisations.", "Some polarisation reaches 1 per μm at 3.38 eV, and at 3.55 eV all of them do, a spread of 0.17 eV. The first polarisation lies at 42° from b and the last nearly perpendicular to the bc plane, 90° apart.", "Up to 10 eV, the mean ε₂, smoothed by 0.1 eV, has 5 peaks, of which the lowest in energy and the most prominent are 5.7 at 3.5 eV, 5.7 at 3.8 eV, 3.7 at 5.1 eV and 1.4 at 8.3 eV."]}, "run_times": {"this_property": ["HSE06 single point with band energies (58 atoms, 24 k-points, bands at 5 k-points): 45 s on 32 vCPUs (Intel Xeon).", "r²SCAN+rVV10 single point with independent-particle optics (58 atoms, 40 k-points, 232 bands, k·p interpolation between the k-points): 42 s on 16 vCPUs (AMD EPYC).", "r²SCAN+rVV10 single point with independent-particle optics (58 atoms, 40 k-points, 1 k-point for the optics, 80 empty bands): 28 s on 16 vCPUs (AMD EPYC).", "Together these used 43 vCPU-minutes."]}}